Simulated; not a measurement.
{"formula": "Ba3SrSn4O12", "space_group": "Pmmm", "property": "band gap", "method": {"name": "HSE06, without phonons or spin–orbit coupling, but for the values that name the coupling", "program": "dft", "known_error": "In our tests on 31 oxides and halides of Zn, Cd, Ga, In, Ge, Sn or Sb, HSE06's gap was nearly always narrower than the measured one, by 0.55 eV on average."}, "notes": ["Whether the gap is direct is left open, since the calculated cell is nearly 4 copies of a smaller one, whose bands it folds together.", "The change that spin–orbit coupling makes to the gap is from HSE06 made self-consistent with it."], "values": {"band_gap_eV": 2.65, "gap_type": null, "least_direct_gap_eV": null, "band_gap_with_spin_orbit_eV": 2.65}, "structure": {"cell": {"a": 4.112, "b": 5.82, "c": 11.631}, "sites": [["Ba", "1a", 0, 0, 0], ["Ba", "2r", 0, 0.5, 0.2518], ["Sr", "1c", 0, 0, 0.5], ["Sn", "1f", 0.5, 0.5, 0], ["Sn", "1h", 0.5, 0.5, 0.5], ["Sn", "2s", 0.5, 0, 0.2521], ["O", "1e", 0, 0.5, 0], ["O", "1g", 0, 0.5, 0.5], ["O", "2q", 0, 0, 0.2552], ["O", "4v", 0.5, 0.2458, 0.378], ["O", "4v", 0.5, 0.2498, 0.1258]], "relaxed_in": "r²SCAN", "starting_structure": "a calculated one from the Materials Project"}, "ground_state": {"method": "r²SCAN", "program": "dft", "energy_above_hull_meV_per_atom": 10, "band_gap_eV": 1.7, "band_gap_with_spin_orbit_eV": 1.71, "magnetic_order": "none"}, "run_times": {"this_property": ["HSE06 single point with band energies, 2 runs (20 atoms): 18 s (18 k-points, bands at 1 k-point) and 28 s (32 k-points, bands at 4 k-points) on 16 vCPUs (AMD EPYC).", "HSE06+SOC single point with band energies (20 atoms, 18 k-points, bands at 1 k-point): 1.7 min on 32 vCPUs (AMD EPYC).", "Together these used 68 vCPU-minutes."]}}